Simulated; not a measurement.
{"formula": "HgCd2Te3", "space_group": "Cmc2_1", "property": "point defect", "of": {"defect": "Hg vacancy"}, "method": {"name": "HSE06 supercell at one k-point, with the atoms held where r²SCAN+rVV10 left them after a search in PBEsol, and corrected for its size", "program": "VASP 6.6.1, with our DFT code for the band gap and the permittivities, and pydefect 0.10.1 for the correction"}, "notes": ["Charges from +4 to −2 were calculated, in a supercell of 48 atoms whose images lie 11.0 Å apart. There, at one mean-value k-point, away from Γ, VASP relaxed 31 defect structures with PBEsol, and then, with r²SCAN+rVV10, the best at each charge that the defect held. A relaxation stops, often at its first step in the second functional, once it is predicted to gain under 4 meV more in the first or 8 meV in the second, and that gain is counted. One that runs out of steps may have up to 50 meV left. The size correction (after Kumagai and Oba) uses a static permittivity of 12.5 to 13.5 by axis.", "The remaining notes are on the crystal's structure and ground state.", "The ground state's two gaps alone don't show whether spin–orbit coupling has inverted the bands.", "Without spin–orbit coupling, a narrow gap in r²SCAN+rVV10 of a compound of Sb, Te, Hg or Tl can be too wide as well as too narrow.", "With spin–orbit coupling a gap in r²SCAN+rVV10 is usually too narrow, unless the bands are inverted, so it needn't be nearer the real one than the gap without."], "caution": "Some of these results are doubtful; see the notes after them.", "values": {"host_band_gap_eV": 1.06, "stable_charges": [2, 0, -2], "further_charges_may_be_stable": true, "transition_levels": [{"charges": "+2/0", "above_valence_band_eV": 0.18, "below_conduction_band_eV": 0.88}, {"charges": "0/-2", "above_valence_band_eV": null, "below_conduction_band_eV": null}]}, "structure": {"cell": {"a": 13.802, "b": 7.971, "c": 7.563}, "sites": [["Hg", "4a", 0, 0.1668, 0], ["Cd", "8b", 0.1669, 0.3333, 0.4988], ["Te", "4a", 0, 0.167, 0.374], ["Te", "8b", 0.1669, 0.3338, 0.8723]], "relaxed_in": "r²SCAN+rVV10", "starting_structure": "a calculated one from the Open Quantum Materials Database"}, "ground_state": {"method": "r²SCAN+rVV10", "program": "our DFT code", "energy_above_hull_meV_per_atom": 8, "magnetic_order": "none"}, "notes_on_the_results": {"notes": ["VASP then ran HSE06 on five of the defect's structures and on the perfect cell, with the atoms held. Those are the states that were stable in r²SCAN or might become so, and the hybrid hasn't tested any other charge. The valence-band top is the perfect cell's highest level, moved by r²SCAN's step from its k-point to the true top, and the gap of 1.1 eV is HSE06's by our DFT code. These values leave out spin–orbit coupling, which narrows the ground state's gap by 0.25 eV.", "A hybrid can put a charge's structures and spins in another order than r²SCAN+rVV10 does, and tends to favour bonds between anions. So any other one that r²SCAN+rVV10 had relaxed was to be repeated too, if by r²SCAN+rVV10's differences of energy it would come within 0.2 eV of being stable in HSE06, within 0.5 eV at a charge that HSE06 hadn't yet run, or within 0.8 eV where it has more such bonds than r²SCAN+rVV10's choice. That added one run, at a charge of +2, but that changes none of the stable states.", "As the Fermi level rises through the gap, the defect's charge goes from +2 to 0, then −2. (+2/0) lies 0.18 eV above the valence-band top and 0.88 eV below the conduction-band bottom. It takes more than one electron at once, but a charge between may be stable, so a negative U isn't shown.", "At a charge of −2, its 4 nearest Te (at first 2.83 Å away) move about 0.3 Å inwards. At a charge of 0, its 4 nearest Te (at first 2.83 Å away) move by 0.2 to 0.7 Å inwards, and two Te have formed a bond of 2.84 Å. At a charge of +2, one Te atom nearby moves 3.5 Å, into the empty site, and then has 3 Te at 2.93 Å.", "At a charge of 0 or above, the vacancy's holes can bond the anions around it in many ways. So further starting structures brought those anions together, or moved one towards the empty site. The most promising new structures, if any, were also relaxed in r²SCAN+rVV10, and count where it finds them clearly lower. A still lower one isn't ruled out. That near the valence-band top, and at so high a charge, (+2/0) may not lie in the gap at all, given the error of the correction for the cell's size.", "At a charge of +2 it has in effect become Te on Hg's site beside a vacancy of Te. No barrier to that change was calculated, so a plain vacancy may persist, with other levels. Only the nearest neighbours are listed, so longer bonds may be left out.", "Another form of this crystal is 4 meV per atom lower, so this one may be unstable to a distortion that this supercell can't hold.", "Separate calculations, on this crystal or similar ones, suggest that, at a charge of +4, +3, +2, +1 or 0, the vacancy may have a lower structure than this search found. So the values that this is estimated to change most aren't given, and others may be off by some tenths of an eV. The other values and notes are for the structures that were found, which may persist behind a barrier that wasn't calculated."], "on_the_method": {"known_error": "This sort of defect wasn't checked systematically, but donors' levels deeper than 0.1 eV were 0.3 eV from measured ones on average, and anion vacancies' 0.5 eV."}}, "run_times": {"this_property": ["Our DFT code, r²SCAN single point, 2 runs (12 atoms): 16 s (3×3×3 k-mesh) and 32 s (90 k-points) on 4 vCPUs (AMD EPYC).", "Our DFT code, r²SCAN single point with band energies (12 atoms, 60 k-points, bands at 70 k-points): 29 s on 16 vCPUs (AMD EPYC).", "Our DFT code, r²SCAN single point with band energies (12 atoms, 60 k-points, bands at 4 k-points): 26 s on 4 vCPUs (AMD EPYC).", "Our DFT code, HSE06 single point (12 atoms, 36 k-points): 2.9 min on 16 vCPUs (AMD EPYC).", "Our DFT code, r²SCAN single point with band energies (12 atoms, 60 k-points, bands at 4 k-points): 28 s on 4 vCPUs (AMD EPYC).", "Our DFT code, r²SCAN DFPT Γ-point phonons, permittivity and Born charges with their ground state (12 atoms, 90 k-points, further k-points of its own for the field's response): 3.2 min on 16 vCPUs (AMD EPYC).", "pydefect, finite-size charge corrections, 33 runs: 2 to 4 s each on 4 vCPUs, summing to 79 s.", "Its runs, timed or not, include those on the perfect crystal, and the semilocal search for the defect's structures."]}}